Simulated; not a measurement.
{"formula": "Ag2CuTaTe4", "space_group": "P-42m", "property": "surface energy and band edges", "of": {"face": "(1 1 0)", "termination": "half a plane of Ag2Te2, with CuTaTe2 at 2.19 Å beneath it as cut"}, "method": {"name": "r²SCAN+rVV10 on a slab, with HSE06 for the band edges that are marked so", "program": "dft", "known_error": "In our tests on ten faces, ionisation energies were on average 0.4 eV off in HSE06 and 0.8 in r²SCAN, and up to 1.1 and 1.7 too low (MgO), and seven faces' affinities 0.3 and 0.4 eV off on average, and up to 0.9 and 1.2; the surface energy is untested."}, "notes": ["The cut leaves half of one plane on each side, and a face that ends in a whole plane can have very different values.", "The cut breaks 7.5 Ag–Te (2.75 Å) bonds per nm², besides 3.8 Ag–Ta (3.15 Å) contacts, for the two new faces together.", "The slab is bare and stoichiometric. A learned potential (PET-OMat) chose its cut and starting positions, from which r²SCAN+rVV10 relaxed it, with its middle held. A reconstruction may have been missed.", "The values leave out spin–orbit coupling.", "The remaining notes are on the crystal's structure and ground state.", "r²SCAN+rVV10 puts Cu's and Ag's filled d levels too high, so such a compound's gap is typically 0.6 to 1.1 eV too narrow, and can close."], "values": {"surface_energy_J_per_m2": 0.56, "ionisation_energy_eV": 4.41, "electron_affinity_eV": 3.13, "ionisation_energy_hse06_eV": 4.63, "electron_affinity_hse06_eV": 2.88, "gap_at_face_eV": 1.29, "tensile_surface_stress_averaged_over_directions_N_per_m": 0.2, "outer_atoms_move_out_from_slab_middle_A": {"Te": 0.0, "Ag": -0.39}}, "structure": {"cell": {"a": 6.309, "c": 5.967}, "sites": [["Ag", "2e", 0.5, 0, 0], ["Cu", "1b", 0.5, 0.5, 0.5], ["Ta", "1d", 0.5, 0.5, 0], ["Te", "4n", 0.2587, 0.2587, 0.2683]], "relaxed_in": "r²SCAN+rVV10", "starting_structure": "a calculated one, made by putting other elements into a structure from the Materials Project or the Crystallography Open Database and relaxing it with the learned potential PET-OMat", "slab": {"atoms": 40, "thickness_A": 22.3, "surface_cell": {"a": 5.97, "b": 8.92, "gamma": 90.0}}}, "ground_state": {"method": "r²SCAN+rVV10", "program": "dft", "energy_above_hull_meV_per_atom": 0, "magnetic_order": "none"}, "run_times": {"this_property": ["The learned potential PET-OMat, first guess at the structure, which DFT may not use (8 atoms): 11 s on 4 vCPUs (AMD EPYC).", "The learned potential PET-OMat, screening and relaxations of candidate slabs, 3 runs (at most 128 atoms): from 61 s (1 face) to 5.0 min (12 faces) on 16 vCPUs (AMD EPYC), summing to 7.8 min.", "r²SCAN+rVV10 single point, 9 runs: from 14 s (8 atoms, 891 k-points) to 1.9 min (24 atoms, 90 k-points, cell with vacuum) on 16 vCPUs, summing to 6.7 min.", "r²SCAN+rVV10 single point, 11 runs: from 11 s (8 atoms, 4×4×4 k-mesh) to 78 s (8 atoms, 990 k-points) on 4 vCPUs, summing to 7.4 min.", "r²SCAN+rVV10 relaxation in a fixed cell, 3 runs (cell with vacuum): from 56 s (24 atoms, 6 k-points, 7 steps) to 1.8 min (48 atoms, 4 k-points, 5 steps) on 4 vCPUs, summing to 4.4 min.", "r²SCAN+rVV10 relaxation in a fixed cell, 3 runs (cell with vacuum): from 38 s (48 atoms, 4 k-points, 4 steps) to 41 s (40 atoms, 6 k-points, 4 steps) on 16 vCPUs (AMD EPYC), summing to 2.0 min.", "r²SCAN+rVV10 single point with band energies, 3 runs (cell with vacuum): from 63 s (48 atoms, 9 k-points, bands at 13 k-points) to 2.3 min (40 atoms, 12 k-points, bands at 29 k-points) on 16 vCPUs (AMD EPYC), summing to 4.5 min.", "r²SCAN+rVV10 single point with band energies, 2 runs (8 atoms, bands at 1 k-point): 10 s (54 k-points) and 10 s (36 k-points) on 4 vCPUs (AMD EPYC).", "HSE06 single point with band energies, 2 runs (8 atoms, 54 k-points): 17 s (bands at 1 k-point) and 21 s (bands at 7 k-points) on 16 vCPUs (AMD EPYC).", "HSE06 single point, 3 runs (cell with vacuum): from 71 s (32 atoms, 4 k-points) to 2.1 min (48 atoms, 4 k-points) on 16 vCPUs, summing to 4.6 min.", "Together these used 7.8 vCPU-hours.", "These runs were for 5 cuts of its faces together."]}}